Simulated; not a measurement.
{"formula": "Sr4Te2SeS", "space_group": "P2/m", "property": "orbital make-up of the electronic states", "method": {"name": "r²SCAN+rVV10, with Löwdin's projections of the states", "program": "our DFT code", "known_error": "In our tests on 61 crystals, our DFT code and VASP agreed within 0.05 eV on a centre and 1 point on a share nine times in ten, but another choice of orbitals often changes a share by 10 to 60% of itself, and typically moves a centre by 0.1 eV, or by 0.3 for an early metal's d and 0.7 for a metal's p."}, "notes": ["Our DFT code projects the states on free atoms' orbitals, made orthogonal by Löwdin's method, and our own script averages over energy, so counts and shares are approximate.", "A shell's centre is the mean energy of the middle 80% of its filled states, over all its element's atoms, and its marks are the means around their 10% and 90% points. Its count includes its share of the bonds, so a formally empty shell has one too.", "Energies are from the valence-band top, and states are counted down to −17 eV. A shell may have gaps between its marks, so its centre is a mean and needn't be a level. Weight in a distant band can pull a mark far out, and the centre too.", "The shares of the highest filled and the lowest empty state are means over any states that are degenerate with them. Those within 0.3 eV can differ, since a flatter band nearby can outweigh that state.", "The rest of the states lies in shells that aren't named, such as most elements' outer s, or in no orbital, as between the atoms. Most metals' empty p shells aren't projected on, so their neighbours' counts and shares take in part of that weight.", "The empty d shell of Sr is projected on for the shares, and not for the counts.", "The d shell of Sr is wide enough to take in part of the neighbours' states, so its weight in the filled states can be too high.", "These states are calculated without spin–orbit coupling, which would split Se 4p and Te 5p.", "The remaining notes are on the crystal's structure and ground state.", "The gap in r²SCAN+rVV10 is typically 20 to 30% too narrow, by our tests.", "With spin–orbit coupling a gap in r²SCAN+rVV10 is usually too narrow, so it needn't be nearer the real one than the gap without."], "values": {"filled_shells": {"Te 5s": {"electrons_per_atom": 1.8, "centre_eV": -9.69, "lower_mark_eV": -9.9, "upper_mark_eV": -9.5}, "Te 5p": {"electrons_per_atom": 5.4, "centre_eV": -1.24, "lower_mark_eV": -2.3, "upper_mark_eV": -0.5}, "Se 4p": {"electrons_per_atom": 5.4, "centre_eV": -1.84, "lower_mark_eV": -2.6, "upper_mark_eV": -1.1}, "S 3p": {"electrons_per_atom": 5.4, "centre_eV": -1.94, "lower_mark_eV": -2.6, "upper_mark_eV": -1.3}}, "shares_within_0.3_eV_of_the_valence_band_top_percent": {"Te 5p": 77, "Sr 4d": 11, "Se 4p": 5, "S 3p": 5, "the rest": 1}, "shares_within_0.3_eV_of_the_conduction_band_bottom_percent": {"Sr 4d": 94, "Te 5p": 1, "Se 4p": 1, "the rest": 3}, "shares_of_the_highest_filled_state_percent": {"Te 5p": 78, "Se 4p": 8, "S 3p": 7, "Sr 4d": 5, "the rest": 1}, "shares_of_the_lowest_empty_state_percent": {"Sr 4d": 97, "the rest": 3}}, "structure": {"cell": {"a": 7.82, "b": 4.514, "c": 7.861, "beta": 109.36}, "sites": [["Sr", "2m", 0.2478, 0, 0.7316], ["Sr", "2n", 0.2606, 0.5, 0.2706], ["Te", "1a", 0, 0, 0], ["Te", "1e", 0.5, 0.5, 0], ["Se", "1f", 0, 0.5, 0.5], ["S", "1g", 0.5, 0, 0.5]], "relaxed_in": "r²SCAN+rVV10", "starting_structure": "a calculated one from the Alexandria database"}, "ground_state": {"method": "r²SCAN+rVV10", "program": "our DFT code", "energy_above_hull_meV_per_atom": 32, "magnetic_order": "none"}, "run_times": {"this_property": ["Our DFT code, r²SCAN+rVV10 single point with density of states, 2 runs (8 atoms, 96 k-points, 768-point k-mesh for the density of states): 27 to 36 s each on 16 vCPUs (AMD EPYC).", "Of these, the runs added for the analysis of the shells (methods run: r²SCAN+rVV10) used 9.6 vCPU-minutes.", "Of these, the runs added for the analysis of the band edges (methods run: r²SCAN+rVV10) used 7.2 vCPU-minutes.", "A calculation may also rest on runs that weren't added for it."]}}